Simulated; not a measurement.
{"formula": "CaW3O9", "space_group": "P2_1/m", "property": "band gap", "method": {"name": "HSE06, without phonons or spin–orbit coupling", "program": "dft", "known_error": "In our tests HSE06 left no gap in two magnets that are measured to have one of about 1 eV or more."}, "notes": ["The calculation keeps the crystal's symmetry, so it could miss a gap that needs orbitals or charges to order, or atoms to pair.", "Spin–orbit coupling, which is left out, can open a gap in a partly filled 4d or 5d shell.", "An atomic sphere holds only a third to three quarters of a 4d or 5d ion's spin.", "The remaining notes are on the crystal's structure and ground state.", "The magnetic orders were compared without spin–orbit coupling, which is strong on W, and can change which is lowest.", "r²SCAN+U can choose the wrong magnetic order, or give one to a crystal that really has none.", "A U can give moments to a compound with one d electron that really has none, as it does the metal SrVO₃, and VO₂, whose ions really pair."], "caution": "Some of these results are doubtful; see the notes after them.", "structure": {"cell": {"a": 5.351, "b": 7.45, "c": 8.174, "beta": 92.57}, "sites": [["Ca", "2e", 0.0354, 0.25, 0.4409], ["W", "2a", 0, 0, 0], ["W", "4f", 0.4689, 0.0025, 0.6939], ["O", "2e", 0.0715, 0.25, 0.9846], ["O", "2e", 0.3695, 0.25, 0.6707], ["O", "2e", 0.4389, 0.25, 0.3112], ["O", "4f", 0.1661, 0.5542, 0.7856], ["O", "4f", 0.2742, 0.5378, 0.4727], ["O", "4f", 0.3173, 0.5419, 0.134]], "relaxed_in": "r²SCAN+U (U = 3 eV on W)", "starting_structure": "a calculated one from the Alexandria database"}, "values": {"band_gap_eV": 0.0, "sizes_of_the_largest_moments_within_atomic_spheres_μB": {"W": 0.5}}, "ground_state": {"method": "r²SCAN+U", "program": "dft", "energy_above_hull_meV_per_atom": 19, "band_gap_eV": 0.0, "band_gap_with_spin_orbit_eV": 0.0, "magnetic_order": "ferromagnetic"}, "notes_on_the_results": {"notes": ["Neither spin has a gap at the Fermi level in HSE06.", "HSE06's run for the gap ends with other moments than the ground state's: the net moment per formula unit goes from 2.00 to 1.34 μB.", "The remaining notes are on the crystal's structure and ground state.", "The crystal comes out as a metal with its U, which suits insulators: a U favours moments, and an order of charges or orbitals that would open a gap can be missed."]}, "run_times": {"this_property": ["HSE06 single point with band energies (26 atoms, 54 k-points, bands at 9 k-points, spin-polarised): 2.1 min on 16 vCPUs (AMD EPYC).", "HSE06 single point with band energies (26 atoms, 54 k-points, bands at 9 k-points, spin-polarised): 2.2 min on 32 vCPUs (AMD EPYC).", "PBEsol+U single point, 6 runs (26 atoms, 12 k-points, spin-polarised): 10 to 56 s each on 4 vCPUs, summing to 2.6 min.", "PBEsol+U search for the lowest filling of the orbitals (26 atoms, 12 k-points, spin-polarised, light settings): 73 s on 4 vCPUs (Intel Xeon 6975P-C).", "Together these used 2.0 vCPU-hours."]}}